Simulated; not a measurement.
{"formula": "Na2In2B2P4O16(OH)2", "space_group": "P2_1/c", "property": "orbital make-up of the electronic states", "method": {"name": "r²SCAN, with Löwdin's projections of the states", "program": "our DFT code", "known_error": "In our tests on 61 crystals, our DFT code and VASP agreed within 0.05 eV on a centre and 1 point on a share nine times in ten, but another choice of orbitals often changes a share by 10 to 60% of itself, and typically moves a centre by 0.1 eV, or by 0.3 for an early metal's d and 0.7 for a metal's p."}, "notes": ["Our DFT code projects the states on free atoms' orbitals, made orthogonal by Löwdin's method, and our own script averages over energy, so counts and shares are approximate.", "A shell's centre is the mean energy of the middle 80% of its filled states, over all its element's atoms, and its marks are the means around their 10% and 90% points. Its count includes its share of the bonds, so a formally empty shell has one too.", "What a shell has below the lowest energy that is counted, as in the 2s bands of N, O and F, is left out, so its count can be short.", "Energies are from the valence-band top, and states are counted down to −12 eV, or −17 for In 5s. A shell may have gaps between its marks, so its centre is a mean and needn't be a level. Weight in a distant band can pull a mark far out, and the centre too.", "The shares of the highest filled and the lowest empty state are means over any states that are degenerate with them. Those within 0.3 eV can differ, since a flatter band nearby can outweigh that state.", "These states are calculated without spin–orbit coupling, which would split In 5p.", "The remaining notes are on the crystal's structure and ground state.", "The gap in r²SCAN is typically 20 to 30% too narrow, by our tests."], "caution": "Some of these results are doubtful; see the notes after them.", "values": {"filled_shells": {"In 5s": {"electrons_per_atom": 0.5, "centre_eV": -5.96, "lower_mark_eV": -7.9, "upper_mark_eV": -2.5}, "In 5p": {"electrons_per_atom": 0.7, "centre_eV": -4.31, "lower_mark_eV": -6.6, "upper_mark_eV": -1.8}, "H 1s": {"electrons_per_atom": 0.3, "centre_eV": -6.23, "lower_mark_eV": -8.2, "upper_mark_eV": -3.7}, "B 2p": {"electrons_per_atom": 1.1, "centre_eV": -6.29, "lower_mark_eV": -8.7, "upper_mark_eV": -3.2}, "P 3p": {"electrons_per_atom": 1.1, "centre_eV": -4.96, "lower_mark_eV": -7.7, "upper_mark_eV": -2.3}, "O 2p": {"electrons_per_atom": 5.0, "centre_eV": -2.71, "lower_mark_eV": -6.9, "upper_mark_eV": -0.4}}, "shares_within_0.3_eV_of_the_valence_band_top_percent": {"O 2p": 98, "the rest": 2}, "shares_within_0.3_eV_of_the_conduction_band_bottom_percent": {"In 5s": 37, "O 2p": 10, "H 1s": 3, "In 5p": 1, "P 3p": 1, "B 2p": 1, "the rest": 48}, "shares_of_the_highest_filled_state_percent": {"O 2p": 98, "the rest": 2}, "shares_of_the_lowest_empty_state_percent": {"In 5s": 35, "O 2p": 8, "H 1s": 3, "P 3p": 1, "In 5p": 1, "the rest": 53}}, "structure": {"cell": {"a": 5.184, "b": 16.823, "c": 8.98, "beta": 121.24}, "sites": [["Na", "4e", 0.0221, 0.1618, 0.1641], ["In", "4e", 0.4771, 0.6598, 0.7992], ["H", "4e", 0.2711, 0.0289, 0.5206], ["B", "4e", 0.3518, 0.5242, 0.2432], ["P", "4e", 0.2328, 0.6689, 0.078], ["P", "4e", 0.2609, 0.0873, 0.9326], ["O", "4e", 0.0164, 0.6357, 0.6197], ["O", "4e", 0.0588, 0.1993, 0.5795], ["O", "4e", 0.1487, 0.5861, 0.1248], ["O", "4e", 0.1777, 0.0132, 0.8115], ["O", "4e", 0.3432, 0.7199, 0.2405], ["O", "4e", 0.362, 0.0572, 0.1199], ["O", "4e", 0.4231, 0.0318, 0.6432], ["O", "4e", 0.487, 0.6588, 0.0398], ["O", "4e", 0.4852, 0.6329, 0.5665]], "relaxed_in": "r²SCAN", "starting_structure": "a measured one from the Crystallography Open Database"}, "ground_state": {"method": "r²SCAN", "program": "our DFT code", "energy_above_hull_meV_per_atom": 0, "magnetic_order": "none"}, "notes_on_the_results": {"notes": ["The rest of the states lies in shells that aren't named, such as most elements' outer s, or in no orbital, as between the atoms. At the conduction-band bottom it is so large that the named shells are a poor description. Most metals' empty p shells aren't projected on, so their neighbours' counts and shares take in part of that weight.", "The remaining notes are on the crystal's structure and ground state.", "Learned potentials relaxed some other structures of this formula and put them higher, and DFT didn't calculate them, so one may still be lower."]}, "run_times": {"this_property": ["Our DFT code, r²SCAN single point with density of states (60 atoms, 60 k-points, 352-point k-mesh for the density of states): 3.4 min on 16 vCPUs (AMD EPYC)."]}}